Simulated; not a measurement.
{"series": "Ions by the loss of Cl from TiFClₙ, in the gas", "what_changes": "the number of Cl ligands, n", "about": "These values are gathered from the members' own records, and the series may have further members that aren't given here. A pair of members is compared in the methods that have both. The methods disagree on it if two put it in opposite orders, each by more than any stated margin, and it's otherwise too close to tell if one is within that margin. Signs are counted likewise. A percentage is null where the mean size is within the margin. Agreement between methods doesn't show that they're right.", "quantities": [{"quantity": "the threshold at 0 K of dissociative attachment, with the electron on what is lost, in eV", "methods_and_checks": ["A threshold is the least energy that an electron has to bring for the parts at rest, with no barrier or resonance calculated, and a negative one means that the step gives out energy. Single points in PySCF, in a triple-zeta basis with diffuse functions (quadruple zeta for CCSD(T)), on ωB97X-D3(BJ) structures, with a shared spin–orbit shift and, unless the value is vertical, zero-point energy. A member may never have been made. Each ion has the lowest form that any start reached. Other isomers weren't searched for, and may lie lower. Thresholds of attachment aren't checked against measurements."], "members": [{"member": "e⁻ + TiFCl → TiF + Cl⁻", "ωB97M-V": 1.38, "PBE0-D3(BJ)": 1.37, "r²SCAN-D4": 1.41, "B2GP-PLYP-D3(BJ)": 1.49, "CCSD(T)": 1.56}, {"member": "e⁻ + TiFCl2 → TiFCl + Cl⁻", "ωB97M-V": 1.02, "PBE0-D3(BJ)": 1.13, "r²SCAN-D4": 1.27, "B2GP-PLYP-D3(BJ)": 1.15, "CCSD(T)": 1.25}, {"member": "e⁻ + TiFCl3 → TiFCl2 + Cl⁻", "note": "ωB97M-V is 0.36 eV from CCSD(T) for this value, so the main value is unsure.", "ωB97M-V": 0.08, "PBE0-D3(BJ)": 0.31, "r²SCAN-D4": 0.64, "B2GP-PLYP-D3(BJ)": 0.47, "CCSD(T)": 0.44}], "agreement": {"margin": 0.05, "all methods": {"on_each_member's_sign": {"agree": 3, "disagree": 0}, "on_each_pair's_order": {"agree": 3, "disagree": 0}}, "PBE0-D3(BJ) against ωB97M-V": {"on_each_member's_sign": {"agree": 3, "disagree": 0}, "on_each_pair's_order": {"agree": 3, "disagree": 0}, "mean_difference": 0.11, "mean_absolute_difference_as_percent_of_the_mean_size": 14.1, "mean_absolute_difference_in_changes_between_members_as_percent_of_their_mean_size": 18.5}, "r²SCAN-D4 against ωB97M-V": {"on_each_member's_sign": {"agree": 3, "disagree": 0}, "on_each_pair's_order": {"agree": 3, "disagree": 0}, "mean_difference": 0.28, "mean_absolute_difference_as_percent_of_the_mean_size": 33.9, "mean_absolute_difference_in_changes_between_members_as_percent_of_their_mean_size": 40.8}, "B2GP-PLYP-D3(BJ) against ωB97M-V": {"on_each_member's_sign": {"agree": 3, "disagree": 0}, "on_each_pair's_order": {"agree": 3, "disagree": 0}, "mean_difference": 0.21, "mean_absolute_difference_as_percent_of_the_mean_size": 25.4, "mean_absolute_difference_in_changes_between_members_as_percent_of_their_mean_size": 21.5}, "CCSD(T) against ωB97M-V": {"on_each_member's_sign": {"agree": 3, "disagree": 0}, "on_each_pair's_order": {"agree": 3, "disagree": 0}, "mean_difference": 0.257, "mean_absolute_difference_as_percent_of_the_mean_size": 31.0, "mean_absolute_difference_in_changes_between_members_as_percent_of_their_mean_size": 13.8}}}, {"quantity": "the threshold at 0 K of dissociative ionisation, in eV", "methods_and_checks": ["A threshold is the least energy that an electron has to bring for the parts at rest, with no barrier or resonance calculated, and a negative one means that the step gives out energy. Single points in PySCF, in a triple-zeta basis with diffuse functions (quadruple zeta for CCSD(T)), on ωB97X-D3(BJ) structures, with a shared spin–orbit shift and, unless the value is vertical, zero-point energy. A member may never have been made. Each ion has the lowest form that any start reached. Other isomers weren't searched for, and may lie lower. The check that follows covers only the members that are marked as within it. On 16 measured thresholds of dissociative ionisation (of halomethanes, three hydrides and three carbonyls), ωB97M-V is off by a mean of 0.25 eV (2.1%), which passes the limit of 3% that was set beforehand, as do its trends."], "members": [{"member": "e⁻ + TiFCl → TiF⁺ + Cl + 2 e⁻", "ωB97M-V": 11.79, "PBE0-D3(BJ)": 11.89, "r²SCAN-D4": 12.12, "B2GP-PLYP-D3(BJ)": 11.89, "CCSD(T)": 12.0}, {"member": "e⁻ + TiFCl2 → TiFCl⁺ + Cl + 2 e⁻", "note": "In PBE0-D3(BJ) and r²SCAN-D4, TiFCl⁺ slid away from the electronic state that it started in.", "ωB97M-V": 12.58, "PBE0-D3(BJ)": 12.6, "r²SCAN-D4": 12.72, "B2GP-PLYP-D3(BJ)": 12.64, "CCSD(T)": 12.75}, {"member": "e⁻ + TiFCl3 → TiFCl2⁺ + Cl + 2 e⁻", "ωB97M-V": 12.97, "PBE0-D3(BJ)": 12.95, "r²SCAN-D4": 13.01, "B2GP-PLYP-D3(BJ)": 12.97, "CCSD(T)": 13.03}], "agreement": {"margin": 0.05, "all methods": {"on_each_member's_sign": {"agree": 3, "disagree": 0}, "on_each_pair's_order": {"agree": 3, "disagree": 0}}, "PBE0-D3(BJ) against ωB97M-V": {"on_each_member's_sign": {"agree": 3, "disagree": 0}, "on_each_pair's_order": {"agree": 3, "disagree": 0}, "mean_difference": 0.0333, "mean_absolute_difference_as_percent_of_the_mean_size": 0.4, "mean_absolute_difference_in_changes_between_members_as_percent_of_their_mean_size": 10.2}, "r²SCAN-D4 against ωB97M-V": {"on_each_member's_sign": {"agree": 3, "disagree": 0}, "on_each_pair's_order": {"agree": 3, "disagree": 0}, "mean_difference": 0.17, "mean_absolute_difference_as_percent_of_the_mean_size": 1.4, "mean_absolute_difference_in_changes_between_members_as_percent_of_their_mean_size": 24.6}, "B2GP-PLYP-D3(BJ) against ωB97M-V": {"on_each_member's_sign": {"agree": 3, "disagree": 0}, "on_each_pair's_order": {"agree": 3, "disagree": 0}, "mean_difference": 0.0533, "mean_absolute_difference_as_percent_of_the_mean_size": 0.4, "mean_absolute_difference_in_changes_between_members_as_percent_of_their_mean_size": 8.5}, "CCSD(T) against ωB97M-V": {"on_each_member's_sign": {"agree": 3, "disagree": 0}, "on_each_pair's_order": {"agree": 3, "disagree": 0}, "mean_difference": 0.147, "mean_absolute_difference_as_percent_of_the_mean_size": 1.2, "mean_absolute_difference_in_changes_between_members_as_percent_of_their_mean_size": 12.7}}}, {"quantity": "the threshold at 0 K of dissociative attachment, with the electron on what remains, in eV", "methods_and_checks": ["A threshold is the least energy that an electron has to bring for the parts at rest, with no barrier or resonance calculated, and a negative one means that the step gives out energy. Single points in PySCF, in a triple-zeta basis with diffuse functions (quadruple zeta for CCSD(T)), on ωB97X-D3(BJ) structures, with a shared spin–orbit shift and, unless the value is vertical, zero-point energy. A member may never have been made. Each ion has the lowest form that any start reached. Other isomers weren't searched for, and may lie lower. Thresholds of attachment aren't checked against measurements."], "members": [{"member": "e⁻ + TiFCl → TiF⁻ + Cl", "ωB97M-V": 4.0, "PBE0-D3(BJ)": 4.08, "r²SCAN-D4": 4.26, "B2GP-PLYP-D3(BJ)": 4.08, "CCSD(T)": 3.99}, {"member": "e⁻ + TiFCl2 → TiFCl⁻ + Cl", "note": "The methods disagree on the spin of TiFCl⁻: the quartet is lower in PBE0-D3(BJ) and r²SCAN-D4, by up to 0.04 eV. The relaxed TiFCl⁻ is taken as the doublet in every method. In the reference determinant of B2GP-PLYP-D3(BJ), TiFCl⁻ is a mixture of spins (⟨S²⟩ is 0.93, against 0.75 for a pure doublet), which makes B2GP-PLYP-D3(BJ) less sure.", "ωB97M-V": 3.38, "PBE0-D3(BJ)": 3.64, "r²SCAN-D4": 3.83, "B2GP-PLYP-D3(BJ)": 3.58, "CCSD(T)": 3.55}, {"member": "e⁻ + TiFCl3 → TiFCl2⁻ + Cl", "note": "ωB97M-V is 0.45 eV from CCSD(T) for this value, so the main value is unsure. CCSD(T) is unsure, since its triples move it by 0.88 eV for this value.", "ωB97M-V": 1.83, "PBE0-D3(BJ)": 2.08, "r²SCAN-D4": 2.64, "B2GP-PLYP-D3(BJ)": 2.26, "CCSD(T)": 2.28}], "agreement": {"margin": 0.05, "all methods": {"on_each_member's_sign": {"agree": 3, "disagree": 0}, "on_each_pair's_order": {"agree": 3, "disagree": 0}}, "PBE0-D3(BJ) against ωB97M-V": {"on_each_member's_sign": {"agree": 3, "disagree": 0}, "on_each_pair's_order": {"agree": 3, "disagree": 0}, "mean_difference": 0.197, "mean_absolute_difference_as_percent_of_the_mean_size": 6.4, "mean_absolute_difference_in_changes_between_members_as_percent_of_their_mean_size": 8.3}, "r²SCAN-D4 against ωB97M-V": {"on_each_member's_sign": {"agree": 3, "disagree": 0}, "on_each_pair's_order": {"agree": 3, "disagree": 0}, "mean_difference": 0.507, "mean_absolute_difference_as_percent_of_the_mean_size": 16.5, "mean_absolute_difference_in_changes_between_members_as_percent_of_their_mean_size": 25.3}, "B2GP-PLYP-D3(BJ) against ωB97M-V": {"on_each_member's_sign": {"agree": 3, "disagree": 0}, "on_each_pair's_order": {"agree": 3, "disagree": 0}, "mean_difference": 0.237, "mean_absolute_difference_as_percent_of_the_mean_size": 7.7, "mean_absolute_difference_in_changes_between_members_as_percent_of_their_mean_size": 16.1}, "CCSD(T) against ωB97M-V": {"on_each_member's_sign": {"agree": 3, "disagree": 0}, "on_each_pair's_order": {"agree": 3, "disagree": 0}, "mean_difference": 0.203, "mean_absolute_difference_as_percent_of_the_mean_size": 6.8, "mean_absolute_difference_in_changes_between_members_as_percent_of_their_mean_size": 21.2}}}]}